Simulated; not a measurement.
{"reaction": "Pb(OMe)2 → Pb(OMe) + OMe", "what": "Loss of OMe from dimethoxolead as a radical, in the gas", "ligands": {"OMe": "methoxo"}, "about": "Each species is calculated as one uncharged molecule in vacuum, in its lowest form found, whatever its form in a real solid, liquid or vapour. Molecules are chosen to fill series, and some have never been made.", "series": ["Loss of OMe from M(OMe)2 as a radical, in the gas", "Loss of X from PbX2 as a radical, in the gas"], "method": {"program": "The DFT code, in Gaussian basis sets, with all electrons and scalar relativity (X2C).", "structures": "Shapes, conformers and spins were searched with the learned potential OrbMol-v2. The lowest few of each spin were then relaxed in PBE0-D3(BJ), which also gave the harmonic vibrations. That used x2c-TZVPPall on C and H, and the energies' basis on other atoms.", "energies": "Single points on those structures, each with a search for lower electronic states, in x2c-TZVPPall (quadruple zeta from K on) with added diffuse functions, and with no counterpoise correction. Open shells are unrestricted, and so is a singlet where that lowers it. Each species has the spin that is lowest in ωB97M-V, which is the main method. ωB97M(2) is a double hybrid.", "CCSD(T)": "On restricted Hartree–Fock orbitals, in x2c-TZVPPall, plus MP2's change on going to x2c-QZVPPall with added diffuse functions. Hf to Hg instead have cc-pwCVTZ-PP and cc-pwCVQZ-PP, with core potentials. The valence is correlated, with any shells just under it, and the rest is frozen. It isn't extrapolated to a complete basis.", "thermal_terms": "An ideal gas at 1 bar, of rigid rotors with PBE0-D3(BJ)'s unscaled harmonic vibrations. The entropy of modes under about 100 cm⁻¹ is damped by Grimme's formula. Only one conformer counts, so entropies and free energies of floppy molecules are rough. All the methods share these terms, and the spin–orbit shift.", "charges_and_bond_orders": "Intrinsic charges and spin populations come from the DFT code's own form of intrinsic atomic orbitals, and bond orders are Wiberg–Mayer indices in similar orbitals.", "spin_orbit_coupling": "Its shift is that of self-consistent two-component PBE0, in a triple-zeta basis with spin–orbit core potentials on heavy atoms. A light degenerate radical has its first-order lowering instead, and a free F, Cl or Br atom has its hydride's shift plus that lowering (an atom's from the DFT code's built-in PBE atom)."}, "check_against_measurements": "This reaction counts as unchecked, as the check had too few cases like it. On 36 measured main-group bond enthalpies (nearly all to H, halogens or alkyls, and none of them to Ga or In), ωB97M-V is off by a mean of 10 kJ/mol (3.1%), and passes the marks that were set beforehand.", "check_of_the_search": "Of 139 random reactions that were searched again, with 2.5 times the effort and other random starts, 0 of 263 species and 2 of 32 saddles came out over 4 kJ/mol lower. The largest fall in a barrier was 41 kJ/mol (13%). The reaction enthalpies moved by a mean of 0.1 kJ/mol (0.04%). That leaves out 1 whose repeat hadn't ended.", "products_less_reactants": {"enthalpy_at_298_K_kJ_per_mol": {"ωB97M-V": 263.5, "PBE0-D3(BJ)": 254.2, "r²SCAN-D4": 256.8, "ωB97M(2)": 275.3, "CCSD(T)": 276.0}, "agreement": "The 5 values agree on its sign. They span 22 kJ/mol, or 8% of ωB97M-V's.", "its_parts_kJ_per_mol": {"ωB97M-V electronic energy": 315.5, "spin–orbit shift": -40.0, "PBE0-D3(BJ) zero-point energy": -13.1, "heating to 298 K": 1.0}, "PBE0-D3(BJ)_entropy_at_298_K_J_per_mol_K": 157, "ωB97M-V_Gibbs_energy_at_1_bar_kJ_per_mol": {"298 K": 217, "500 K": 183, "700 K": 149}, "D3(BJ)_dispersion's_part_of_PBE0's_value_kJ_per_mol": 6.6}, "the_broken_bond_in_PBE0-D3(BJ)": {"ligand": "OMe", "distances_Å": {"Pb–O": 2.09}, "bond_order": 0.79, "relaxed_force_constant_N_per_m": 241, "ligand's_intrinsic_charge_e": -0.51, "ligand's_Bader_charge_e": -0.63, "electronic_energy_to_part_the_unrelaxed_fragments_kJ_per_mol": 311, "their_relaxation_afterwards_kJ_per_mol": {"the rest": 0, "the ligand": -5}}, "ceilings_on_the_rate": {"method": "A rough ceiling, as no path was searched: the equilibrium constant, times the rate at which the two products would rejoin if every collision of hard spheres 5 Å across did so, and at most kT/h. A barrier to rejoining, a change of spin or the need to line up makes the real rate lower, perhaps by powers of ten. It's the forward rate alone, in the high-pressure limit, so a small molecule at a reactor's pressure can be far slower, and a surface far faster. The rates aren't checked against measurements, and an error of 10 kJ/mol changes one 8-fold at 300 °C. The methods share their entropies, whose error can be tenfold too, and isn't in the spread.", "200 °C": {"log10_of_the_rate_per_s": {"ωB97M-V": -10.8, "PBE0-D3(BJ)": -9.8, "r²SCAN-D4": -10.1, "ωB97M(2)": -12.1, "CCSD(T)": -12.2}, "spread_across_methods_in_powers_of_ten": 2.4, "in_ωB97M-V": {"set_by": "the products' parting", "ΔH_kJ_per_mol": 262, "log10_of_the_prefactor_of_exp(−ΔH/RT)_per_s": 18.1}}, "300 °C": {"log10_of_the_rate_per_s": {"ωB97M-V": -5.7, "PBE0-D3(BJ)": -4.9, "r²SCAN-D4": -5.1, "ωB97M(2)": -6.8, "CCSD(T)": -6.9}, "spread_across_methods_in_powers_of_ten": 2.0, "in_ωB97M-V": {"set_by": "the products' parting", "ΔH_kJ_per_mol": 261, "log10_of_the_prefactor_of_exp(−ΔH/RT)_per_s": 18.0}}, "400 °C": {"log10_of_the_rate_per_s": {"ωB97M-V": -2.2, "PBE0-D3(BJ)": -1.4, "r²SCAN-D4": -1.6, "ωB97M(2)": -3.1, "CCSD(T)": -3.1}, "spread_across_methods_in_powers_of_ten": 1.7, "in_ωB97M-V": {"set_by": "the products' parting", "ΔH_kJ_per_mol": 260, "log10_of_the_prefactor_of_exp(−ΔH/RT)_per_s": 18.0}}}, "species": [{"species": "Pb(OMe)2", "name": "dimethoxolead", "formula": "C2H6O2Pb", "spin": "singlet", "spins_tried": ["singlet", "triplet"], "starts_relaxed": {"by the learned potential": 38, "by DFT, until clearly higher": 5}, "in_PBE0-D3(BJ)": {"bonds_to_the_centre": [{"ligand": "OMe", "count": 1, "distances_Å": {"Pb–O": 2.066}, "bond_order": 0.86, "relaxed_force_constant_N_per_m": 261, "ligand's_intrinsic_charge_e": -0.47}, {"ligand": "OMe", "count": 1, "distances_Å": {"Pb–O": 2.09}, "bond_order": 0.79, "relaxed_force_constant_N_per_m": 241, "ligand's_intrinsic_charge_e": -0.51}], "angles_degrees": {"O–Pb–O": [94]}, "centre's_charge_e": {"intrinsic": 0.98, "Bader": 1.24}, "dipole_moment_D": 2.77, "highest_filled_level_eV": -7.12, "orbital_gap_eV": 5.06, "zero_point_energy_kJ_per_mol": 214.5, "entropy_at_298_K_J_per_mol_K": 387, "strongest_harmonic_infrared_bands_[cm⁻¹,km/mol]": [[468, 117], [1101, 258], [1117, 186], [2952, 132], [2996, 115]], "atoms_Å": "Pb 0.000 0.000 0.000; C 1.701 2.510 -0.677; O 0.729 1.589 -1.102; H 2.068 2.305 0.334; H 1.284 3.523 -0.693; H 2.556 2.491 -1.363; C 1.183 -0.371 2.823; O 1.198 0.408 1.663; H 0.473 -1.213 2.785; H 2.175 -0.797 3.014; H 0.911 0.239 3.693"}}, {"species": "Pb(OMe)", "name": "methoxolead", "formula": "CH3OPb", "spin": "doublet", "⟨S²⟩_in_ωB97M-V": 0.753, "spins_tried": ["doublet", "quartet"], "starts_relaxed": {"by the learned potential": 50, "by DFT, until clearly higher": 6}, "in_PBE0-D3(BJ)": {"bonds_to_the_centre": [{"ligand": "OMe", "count": 1, "distances_Å": {"Pb–O": 2.08}, "bond_order": 0.9, "relaxed_force_constant_N_per_m": 254, "ligand's_intrinsic_charge_e": -0.47}], "centre's_charge_e": {"intrinsic": 0.47, "Bader": 0.62}, "centre's_intrinsic_spin_population": 1.0, "dipole_moment_D": 1.83, "highest_filled_level_eV": -4.52, "orbital_gap_eV": 1.98, "zero_point_energy_kJ_per_mol": 106.0, "entropy_at_298_K_J_per_mol_K": 311, "strongest_harmonic_infrared_bands_[cm⁻¹,km/mol]": [[476, 85], [1110, 207], [2972, 114], [3034, 50], [3051, 42]], "atoms_Å": "Pb 0.000 0.000 0.000; C 2.671 0.515 1.513; O 1.862 0.828 0.415; H 2.862 1.414 2.111; H 3.640 0.131 1.173; H 2.227 -0.240 2.177"}}, {"species": "OMe", "name": "methoxyl radical", "formula": "CH3O", "smiles": "C[O]", "spin": "doublet", "⟨S²⟩_in_ωB97M-V": 0.754}], "run_times": ["search over shapes, conformers and spins, with the learned potential OrbMol-v2, 3 runs (5 to 11 atoms): 16 to 40 s each on 4 vCPUs (AMD EPYC, Intel Xeon).", "PBE0-D3(BJ) relaxations and vibrations, in the DFT code, 3 runs (5 to 11 atoms): 26 to 695 s each on 4 vCPUs (AMD EPYC).", "single points in four functionals, with PBE0's charges and bond orders, in the DFT code, 3 runs (5 to 11 atoms): 17 to 150 s each on 4 vCPUs (AMD EPYC).", "PBE0 single points without and with spin–orbit coupling, in the DFT code, 3 runs (5 to 11 atoms): 7 to 33 s each on 4 vCPUs (AMD EPYC).", "CCSD(T) in a triple-zeta basis, and MP2 in a quadruple-zeta one, in the DFT code (11 atoms): 54 s on 16 vCPUs (AMD EPYC).", "CCSD(T) in a triple-zeta basis, and MP2 in a quadruple-zeta one, in the DFT code (6 atoms): 124 s on 8 vCPUs (Intel Xeon).", "CCSD(T) in a triple-zeta basis, and MP2 in a quadruple-zeta one, in the DFT code (5 atoms): 16 s on 4 vCPUs (AMD EPYC).", "PBE0-D3(BJ) single points of the two unrelaxed fragments, in the DFT code (6 atoms): 16 s on 4 vCPUs (AMD EPYC)."]}